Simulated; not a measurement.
{"formula": "Cs2Bi2MnS5", "space_group": "Pnma", "property": "band gap", "method": {"name": "HSE06, without phonons or spin–orbit coupling, but for the values that name the coupling", "program": "dft", "known_error": "In our tests on 44 magnetic insulators of 3d metals, HSE06 missed the measured gap, mostly an edge of absorption, by 0.7 eV on average, and was usually too wide."}, "notes": ["Whether the gap is direct is judged in the zone of the magnetic cell, which is twice as large as the crystal's primitive cell and folds its bands.", "That is with the moments along c, and is only an estimate, since a magnet's band edges may be other states in the two methods.", "The remaining notes are on the crystal's structure and ground state.", "r²SCAN+rVV10 can choose the wrong magnetic order, or give one to a crystal that really has none."], "caution": "The crystal's structure or ground state is in some doubt; see the notes after the results.", "structure": {"cell": {"a": 15.835, "b": 4.121, "c": 18.28}, "sites": [["Cs", "4c", 0.0069, 0.25, 0.1233], ["Cs", "4c", 0.4626, 0.25, 0.8831], ["Bi", "4c", 0.2529, 0.25, 0.5169], ["Bi", "4c", 0.2923, 0.25, 0.1973], ["Mn", "4c", 0.2083, 0.25, 0.8549], ["S", "4c", 0.1067, 0.25, 0.7557], ["S", "4c", 0.139, 0.25, 0.9722], ["S", "4c", 0.2123, 0.25, 0.3446], ["S", "4c", 0.3186, 0.25, 0.6491], ["S", "4c", 0.3652, 0.25, 0.0616]], "relaxed_in": "r²SCAN+rVV10", "starting_structure": "a calculated one from the Materials Project"}, "values": {"band_gap_eV": 2.37, "gap_type": "indirect", "least_direct_gap_eV": 2.41, "band_gap_with_spin_orbit_eV": 1.8}, "ground_state": {"method": "r²SCAN+rVV10", "program": "dft", "energy_above_hull_meV_per_atom": 1, "band_gap_eV": 1.81, "band_gap_with_spin_orbit_eV": 1.25, "magnetic_order": "antiferromagnetic"}, "notes_on_the_results": {"notes": ["The gap with spin–orbit coupling is HSE06's, less the 0.57 eV that the coupling takes from the gap in r²SCAN+rVV10 on this structure.", "The remaining notes are on the crystal's structure and ground state.", "The ground state's band edges weren't searched for again with spin–orbit coupling, so its gap with that may be too wide."]}, "run_times": {"this_property": ["HSE06 single point with band energies (80 atoms, 3 k-points, bands at 2 k-points, spin-polarised): 4.0 min on 32 vCPUs (AMD EPYC)."]}}